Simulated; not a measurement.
{"material": "amorphous SiO₂/largely crystalline HfO₂ with an oxide layer of 50% Be and 50% V, at 10.9×10¹⁴ cations/cm²", "family": "thinner and thicker dipole layers between amorphous silica and largely crystalline hafnia", "design": {"dopant": "V", "codopant": "Be", "share": 50, "cations": 12}, "added_cations_1e14_per_cm2": {"Be": 5.44, "V": 5.44}, "method": "Learned potentials made this structure. NEP89 quenched the two films, and PET-MAD relaxed them, and then, with every mass set to 25 u, melted the middle of the stack at 5000 K, held it at 3200 K for 4.5 ps, cooled it to 1400 K in 9 ps and then to 100 K, and relaxed it. r²SCAN at 500 eV (PAW, Γ point, dipole correction) then relaxed it for up to 12 steps, towards 0.12 eV/Å. Atoms tagged 0 stayed where the potentials put them, and those tagged 2 moved as one body. The undoped stacks' and crystalline oxides' values were calculated beforehand in the DFT code, with the same PAW files. A threshold shift is the vacuum step of a blank, which is the same stack with a layer of HfO₂, less this stack's. The blank's layer has as many cations as this one. What HSE06 adds to the blank is taken from a blank with eight. No cell was tested for whether bonds still join the silica to the hafnia.", "check_against_measurements": "At this dose the method failed its check. With La, Al and Y, mean shifts from the blank were 0.37 V off, where predicting no shift gives 0.29, though the three came out in the measured order. From the stack with no layer, which wasn't the check's zero, they were 0.20 V off. The measured values were interpolated or scaled from other doses, and the other elements and quantities are unchecked at this one. No measured shift was compared for Be. No measured shift was compared for V.", "limits": "There is no silicon channel, gate metal or fixed charge, and the layer was put at the interface by hand. The potentials have no explicit long-range electrostatics. PET-MAD's energies favour large dipoles more than r²SCAN's do, so it probably exaggerates differences between layers. The slab's free faces can set its gap. The melt's height is fixed by an assumed volume for each oxide, which the added thickness mostly repeats.", "note": "This is one small glass. Its step scatters from glass to glass by 0.6 to 1.2 V, depending on the layer, so only the mean of many is a prediction. A state's shares are as the DFT code divides it among the atoms, and another division would give other shares.", "zero_of_the_shifts": "The blank only adds HfO₂ to HfO₂, which should shift nothing, yet its vacuum step lies 0.41 ± 0.05 V from that of the stack with no layer, for an unknown cause. So the zero of these shifts is unsure by about that much, and those from the blank were mostly more negative than the measured ones. This layer's mean shift is negative from the blank and positive from the stack with no layer, so the calculation doesn't show which way it moves a threshold.", "threshold_shift_of_all_cells_V": {"mean": -0.042, "standard_error": 0.078, "cells": 124, "mean_from_the_stack_with_no_layer": 0.357}, "r2SCAN": {"vacuum_step_hafnia_less_silica_eV": -1.825, "slab_gap_eV": 2.242, "highest_filled_state_shares": {"O": 0.95, "Si": 0.0, "Hf": 0.05, "V": 0.0, "Be": 0.0}, "lowest_empty_state_shares": {"O": 0.24, "Si": 0.0, "Hf": 0.01, "V": 0.73, "Be": 0.01}, "threshold_shift_V": 0.589, "largest_force_left_eV_per_angstrom": 0.119, "dopants": {"Be": {"effective_coordination_number": 3.34, "oxygen_bond_angstrom": 1.588, "share_of_its_oxygens_on_Si": 0.1, "share_of_its_oxygens_on_Hf": 0.35}, "V": {"effective_coordination_number": 3.88, "oxygen_bond_angstrom": 1.721, "share_of_its_oxygens_on_Si": 0.09, "share_of_its_oxygens_on_Hf": 0.32}}, "Si_O_Si_bridges": 46, "oxygens_on_one_Si": 4, "O_O_bonds": 0}, "structure_from_the_learned_potentials": {"cell_angstrom": [10.5, 10.5, 30.0], "elements": "O Si O O Si Si O O O O O Si O Si O Si O O Si O O O O Si Si O Si O Si O Si O O O Si Si O O Si O O O Si O Si O Si Si Si O O O Si Si O O O Si O O O O O O O Si O O O O O O O O O Hf Hf O O O O O O O O Hf O O O O O O O Hf O O O O O O Hf Hf O O O O Hf O Hf Hf O O O Hf Hf O O O O Hf O O O Hf O Hf O O O Hf Hf Hf O Hf O Hf O Hf Hf Hf Hf O O Hf O V O Be V V O O O O O O O O O Be Be O O Be O Be V O V O O V O O O Be O", "tags": "100000110010011000101101101111001010101110010001001100001110001000001010212211122222122112221212211112211111122111121221112122222222221111221111111111111111111111111111111111111", "positions_angstrom": [[8.391, 9.425, 9.778], [5.124, 1.172, 6.377], [5.323, 3.706, 8.715], [8.865, 1.651, 6.08], [7.66, 2.62, 6.599], [10.136, 1.412, 7.05], [7.77, 0.998, 12.47], [3.65, 0.674, 10.5], [8.237, 4.099, 6.347], [4.528, 6.225, 8.721], [1.286, 8.703, 13.504], [8.641, 9.618, 8.207], [7.549, 8.554, 5.356], [3.542, 1.284, 12.021], [3.036, 2.825, 12.088], [0.167, 6.698, 8.741], [8.772, 8.165, 7.505], [3.753, 8.69, 9.182], [2.877, 10.016, 9.635], [9.89, 0.076, 7.929], [9.709, 4.342, 10.328], [5.051, 1.217, 12.642], [0.75, 8.021, 7.945], [8.287, 6.929, 13.025], [1.307, 9.849, 12.311], [2.434, 0.303, 8.241], [7.221, 8.73, 10.671], [9.573, 6.006, 12.603], [2.241, 3.771, 11.044], [3.335, 4.465, 10.119], [5.025, 7.752, 8.766], [9.002, 6.321, 5.537], [6.271, 1.864, 10.436], [10.246, 2.674, 8.079], [9.371, 1.294, 12.259], [6.013, 2.256, 8.912], [10.303, 10.452, 12.296], [3.163, 4.462, 7.318], [10.25, 2.899, 9.749], [7.937, 4.146, 15.042], [6.207, 9.839, 11.248], [3.552, 1.296, 5.997], [1.809, 5.321, 7.016], [2.452, 0.402, 12.828], [9.44, 5.14, 6.565], [1.423, 5.681, 8.569], [2.34, 0.419, 6.631], [10.363, 5.513, 11.281], [8.935, 7.883, 5.897], [7.305, 10.165, 7.483], [1.742, 9.496, 10.737], [9.8, 2.228, 13.482], [4.047, 4.688, 8.71], [1.264, 8.144, 6.396], [5.156, 1.198, 8.015], [0.493, 4.634, 6.295], [6.278, 7.777, 9.784], [6.35, 0.874, 11.718], [9.488, 1.826, 10.7], [9.471, 5.82, 8.043], [0.996, 1.225, 6.226], [10.416, 8.448, 5.492], [1.312, 4.917, 11.737], [2.024, 6.709, 6.149], [6.22, 2.295, 5.887], [6.49, 9.203, 6.434], [7.465, 2.416, 8.203], [5.609, 8.139, 7.29], [10.417, 6.854, 10.321], [2.268, 9.375, 6.109], [1.327, 2.803, 10.119], [5.518, 10.246, 5.7], [4.325, 4.979, 24.594], [0.241, 3.222, 19.135], [6.81, 10.228, 22.827], [8.285, 3.228, 24.214], [9.272, 6.747, 20.412], [8.483, 0.523, 18.565], [4.387, 6.032, 16.562], [1.56, 3.225, 22.828], [4.328, 8.477, 24.591], [6.807, 3.229, 22.831], [9.532, 3.237, 22.626], [4.328, 1.478, 24.591], [8.008, 3.318, 18.748], [5.695, 4.979, 23.121], [4.285, 10.23, 22.634], [5.458, 3.182, 19.104], [3.595, 3.396, 16.292], [1.56, 6.725, 22.83], [1.885, 1.473, 24.641], [9.58, 1.48, 24.58], [8.103, 1.56, 20.785], [0.446, 4.975, 23.113], [1.61, 9.664, 16.327], [7.139, 8.479, 24.642], [1.884, 4.973, 24.643], [0.15, 1.493, 20.993], [5.44, 8.458, 20.823], [9.379, 5.135, 16.953], [1.46, 1.52, 19.379], [0.45, 8.474, 23.111], [4.281, 6.73, 22.636], [5.369, 6.53, 19.05], [8.168, 8.645, 20.262], [3.251, 7.915, 15.359], [6.776, 1.574, 19.229], [2.817, 10.163, 18.749], [6.572, 8.167, 18.952], [0.45, 1.474, 23.11], [7.14, 1.477, 24.641], [4.051, 0.431, 16.512], [7.702, 8.404, 17.133], [9.294, 10.342, 20.381], [4.063, 3.201, 20.55], [1.885, 8.476, 24.642], [5.444, 1.398, 20.937], [6.809, 6.728, 22.832], [1.562, 10.226, 22.825], [1.52, 4.975, 19.393], [0.167, 5.085, 20.937], [2.621, 6.761, 19.043], [9.578, 4.98, 24.587], [9.299, 3.246, 20.518], [9.58, 8.476, 24.582], [8.286, 6.726, 24.215], [4.28, 3.233, 22.636], [9.533, 6.729, 22.626], [7.138, 4.978, 24.644], [3.03, 3.224, 24.22], [8.286, 10.226, 24.212], [5.697, 1.477, 23.12], [9.536, 10.229, 22.626], [3.032, 10.224, 24.218], [0.173, 8.363, 20.92], [6.679, 4.907, 19.358], [0.978, 3.123, 15.321], [4.027, 6.726, 20.552], [3.032, 6.724, 24.22], [5.698, 8.478, 23.119], [4.171, 10.212, 20.447], [7.846, 6.555, 18.956], [2.937, 4.971, 20.85], [1.496, 8.488, 19.368], [7.984, 7.958, 11.832], [4.97, 4.533, 16.219], [5.706, 10.276, 18.896], [6.865, 4.845, 14.157], [1.632, 8.354, 15.26], [7.925, 9.008, 15.591], [0.376, 10.222, 19.132], [2.942, 1.404, 20.732], [6.305, 9.684, 15.309], [6.513, 4.507, 17.126], [8.874, 10.348, 15.853], [5.103, 8.544, 17.322], [5.43, 4.445, 14.643], [0.134, 6.719, 18.779], [2.705, 3.286, 18.997], [0.208, 6.109, 17.143], [4.271, 7.58, 16.456], [6.672, 1.16, 17.038], [8.159, 4.938, 20.787], [10.04, 2.483, 14.928], [5.432, 4.942, 21.009], [2.555, 0.151, 17.153], [8.316, 3.91, 16.66], [7.04, 5.987, 13.274], [5.528, 10.306, 16.82], [1.733, 1.595, 17.297], [1.388, 4.85, 17.274], [1.9, 3.262, 16.677], [2.905, 8.567, 20.792], [9.162, 2.342, 16.363], [0.669, 7.168, 16.03], [8.477, 0.929, 17.009], [8.535, 7.872, 14.374]]}, "structure_after_r2SCAN": {"cell_angstrom": [10.5, 10.5, 30.0], "elements": "O Si O O Si Si O O O O O Si O Si O Si O O Si O O O O Si Si O Si O Si O Si O O O Si Si O O Si O O O Si O Si O Si Si Si O O O Si Si O O O Si O O O O O O O Si O O O O O O O O O Hf Hf O O O O O O O O Hf O O O O O O O Hf O O O O O O Hf Hf O O O O Hf O Hf Hf O O O Hf Hf O O O O Hf O O O Hf O Hf O O O Hf Hf Hf O Hf O Hf O Hf Hf Hf Hf O O Hf O V O Be V V O O O O O O O O O Be Be O O Be O Be V O V O O V O O O Be O", "tags": "100000110010011000101101101111001010101110010001001100001110001000001010212211122222122112221212211112211111122111121221112122222222221111221111111111111111111111111111111111111", "positions_angstrom": [[8.378, 9.437, 9.774], [5.124, 1.172, 6.377], [5.323, 3.706, 8.715], [8.865, 1.651, 6.08], [7.66, 2.62, 6.599], [10.136, 1.412, 7.05], [7.714, 0.979, 12.415], [3.631, 0.626, 10.501], [8.237, 4.099, 6.347], [4.528, 6.225, 8.721], [1.16, 8.535, 13.145], [8.641, 9.618, 8.207], [7.549, 8.554, 5.356], [3.48, 1.208, 12.02], [3.033, 2.764, 12.1], [0.167, 6.698, 8.741], [8.772, 8.165, 7.505], [3.753, 8.69, 9.182], [2.871, 10.005, 9.592], [9.89, 0.076, 7.929], [9.722, 4.281, 10.278], [4.983, 1.104, 12.652], [0.75, 8.021, 7.945], [8.254, 6.761, 12.836], [1.196, 9.806, 12.112], [2.434, 0.303, 8.241], [7.219, 8.707, 10.642], [9.539, 5.834, 12.517], [2.232, 3.685, 11.038], [3.3, 4.379, 10.085], [5.025, 7.752, 8.766], [9.002, 6.321, 5.537], [6.201, 1.841, 10.442], [10.246, 2.674, 8.079], [9.286, 1.23, 12.033], [6.013, 2.256, 8.912], [10.188, 10.376, 12.121], [3.163, 4.462, 7.318], [10.233, 2.838, 9.714], [7.956, 3.889, 14.469], [6.183, 9.784, 11.236], [3.552, 1.296, 5.997], [1.809, 5.321, 7.016], [2.323, 0.323, 12.745], [9.44, 5.14, 6.565], [1.423, 5.681, 8.569], [2.34, 0.419, 6.631], [10.391, 5.431, 11.222], [8.935, 7.883, 5.897], [7.305, 10.165, 7.483], [1.66, 9.486, 10.575], [9.856, 2.277, 13.077], [4.047, 4.688, 8.71], [1.264, 8.144, 6.396], [5.156, 1.198, 8.015], [0.493, 4.634, 6.295], [6.286, 7.744, 9.766], [6.277, 0.82, 11.701], [9.345, 1.726, 10.478], [9.471, 5.82, 8.043], [0.996, 1.225, 6.226], [10.416, 8.448, 5.492], [1.331, 4.861, 11.711], [2.024, 6.709, 6.149], [6.22, 2.295, 5.887], [6.49, 9.203, 6.434], [7.465, 2.416, 8.203], [5.609, 8.139, 7.29], [10.43, 6.812, 10.324], [2.268, 9.375, 6.109], [1.279, 2.682, 10.19], [5.518, 10.246, 5.7], [4.267, 4.752, 23.953], [0.215, 2.99, 18.513], [6.752, 10.001, 22.185], [8.227, 3.001, 23.572], [9.226, 6.536, 19.77], [8.499, 0.372, 17.973], [4.488, 5.797, 15.77], [1.502, 2.998, 22.186], [4.269, 8.25, 23.95], [6.749, 3.002, 22.19], [9.474, 3.01, 21.985], [4.27, 1.251, 23.95], [7.975, 3.11, 18.111], [5.637, 4.752, 22.48], [4.227, 10.003, 21.993], [5.423, 2.966, 18.466], [3.67, 3.124, 15.775], [1.502, 6.498, 22.189], [1.827, 1.246, 24.0], [9.522, 1.253, 23.938], [8.036, 1.351, 20.176], [0.388, 4.748, 22.472], [1.577, 9.271, 16.032], [7.081, 8.252, 24.001], [1.826, 4.746, 24.002], [0.089, 1.274, 20.363], [5.387, 8.239, 20.2], [9.369, 4.925, 16.38], [1.419, 1.282, 18.775], [0.391, 8.247, 22.469], [4.223, 6.503, 21.994], [5.306, 6.299, 18.418], [8.124, 8.428, 19.67], [3.259, 7.72, 14.766], [6.737, 1.365, 18.597], [2.826, 9.969, 18.179], [6.507, 7.952, 18.378], [0.392, 1.247, 22.468], [7.082, 1.25, 24.0], [4.033, 0.142, 15.889], [7.708, 8.492, 16.74], [9.25, 10.129, 19.76], [4.028, 2.978, 19.91], [1.827, 8.249, 24.0], [5.392, 1.185, 20.295], [6.751, 6.501, 22.19], [1.504, 9.999, 22.183], [1.474, 4.756, 18.793], [0.105, 4.856, 20.309], [2.578, 6.531, 18.417], [9.52, 4.753, 23.946], [9.251, 3.023, 19.88], [9.522, 8.25, 23.941], [8.228, 6.499, 23.573], [4.222, 3.006, 21.995], [9.474, 6.502, 21.984], [7.08, 4.751, 24.003], [2.972, 2.997, 23.579], [8.228, 10.0, 23.57], [5.639, 1.25, 22.478], [9.478, 10.002, 21.984], [2.974, 9.997, 23.576], [0.14, 8.12, 20.269], [6.631, 4.703, 18.723], [1.091, 2.931, 14.826], [3.967, 6.502, 19.916], [2.974, 6.497, 23.579], [5.64, 8.252, 22.478], [4.121, 10.001, 19.834], [7.794, 6.358, 18.308], [2.893, 4.738, 20.225], [1.464, 8.271, 18.703], [8.029, 7.927, 11.766], [5.008, 4.253, 15.54], [5.662, 10.066, 18.27], [6.864, 4.559, 13.59], [1.622, 8.084, 14.806], [7.959, 8.904, 15.148], [0.347, 10.002, 18.535], [2.891, 1.199, 20.132], [6.34, 9.48, 14.721], [6.506, 4.281, 16.498], [8.943, 10.24, 15.259], [5.129, 8.288, 16.695], [5.462, 4.003, 13.978], [0.093, 6.483, 18.151], [2.668, 3.059, 18.347], [0.209, 5.831, 16.56], [4.337, 7.335, 15.778], [6.658, 0.961, 16.431], [8.107, 4.722, 20.14], [10.141, 2.366, 14.518], [5.385, 4.713, 20.371], [2.561, -0.106, 16.606], [8.319, 3.695, 16.094], [6.953, 5.868, 12.949], [5.531, 10.075, 16.225], [1.748, 1.322, 16.704], [1.41, 4.636, 16.704], [1.988, 3.029, 16.2], [2.856, 8.342, 20.149], [9.227, 2.165, 15.866], [0.693, 6.832, 15.441], [8.509, 0.769, 16.435], [8.572, 7.558, 14.241]]}, "run_times": ["melt and quench of 2 cells with the learned potential PET-MAD, 64 runs (177 atoms): 2,160 to 5,797 s each on 4 vCPUs (AMD EPYC, Intel Xeon).", "r²SCAN relaxation, 128 runs (177 atoms): 133 to 955 s each on 16 vCPUs (AMD EPYC, Intel Xeon).", "HSE06 single point, 4 runs (177 atoms): 702 to 1,275 s each on 16 vCPUs (AMD EPYC, Intel Xeon)."]}